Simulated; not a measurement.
{"material": "amorphous SiO₂/largely crystalline HfO₂ with an oxide layer of 50% Mg and 50% Nb, at 10.9×10¹⁴ cations/cm²", "family": "thinner and thicker dipole layers between amorphous silica and largely crystalline hafnia", "design": {"dopant": "Mg", "codopant": "Nb", "share": 50, "cations": 12}, "added_cations_1e14_per_cm2": {"Mg": 5.44, "Nb": 5.44}, "method": "Learned potentials made this structure. NEP89 quenched the two films, and PET-MAD relaxed them, and then, with every mass set to 25 u, melted the middle of the stack at 5000 K, held it at 3200 K for 4.5 ps, cooled it to 1400 K in 9 ps and then to 100 K, and relaxed it. r²SCAN at 500 eV (PAW, Γ point, dipole correction) then relaxed it for up to 12 steps, towards 0.12 eV/Å. Atoms tagged 0 stayed where the potentials put them, and those tagged 2 moved as one body. The undoped stacks' and crystalline oxides' values were calculated beforehand in the DFT code, with the same PAW files. A threshold shift is the vacuum step of a blank, which is the same stack with a layer of HfO₂, less this stack's. The blank's layer has as many cations as this one. What HSE06 adds to the blank is taken from a blank with eight. No cell was tested for whether bonds still join the silica to the hafnia.", "check_against_measurements": "At this dose the method failed its check. With La, Al and Y, mean shifts from the blank were 0.37 V off, where predicting no shift gives 0.29, though the three came out in the measured order. From the stack with no layer, which wasn't the check's zero, they were 0.20 V off. The measured values were interpolated or scaled from other doses, and the other elements and quantities are unchecked at this one. Measured with Mg alone, in other stacks: −0.2 V (Ritzenthaler et al., ICICDT 2015) and −0.5 V (Sato et al., VLSI Symposium 2008), both at unknown doses. No measured shift was compared for Nb.", "limits": "There is no silicon channel, gate metal or fixed charge, and the layer was put at the interface by hand. The potentials have no explicit long-range electrostatics. PET-MAD's energies favour large dipoles more than r²SCAN's do, so it probably exaggerates differences between layers. The slab's free faces can set its gap. The melt's height is fixed by an assumed volume for each oxide, which the added thickness mostly repeats.", "note": "This is one small glass. Its step scatters from glass to glass by 0.6 to 1.2 V, depending on the layer, so only the mean of many is a prediction. A state's shares are as the DFT code divides it among the atoms, and another division would give other shares.", "zero_of_the_shifts": "The blank only adds HfO₂ to HfO₂, which should shift nothing, yet its vacuum step lies 0.41 ± 0.05 V from that of the stack with no layer, for an unknown cause. So the zero of these shifts is unsure by about that much, and those from the blank were mostly more negative than the measured ones. This layer's mean shift is negative from the blank and positive from the stack with no layer, so the calculation doesn't show which way it moves a threshold.", "threshold_shift_of_all_cells_V": {"mean": -0.16, "standard_error": 0.075, "cells": 128, "mean_from_the_stack_with_no_layer": 0.25}, "r2SCAN": {"vacuum_step_hafnia_less_silica_eV": -2.35, "slab_gap_eV": 2.463, "highest_filled_state_shares": {"O": 0.94, "Si": 0.04, "Hf": 0.0, "Mg": 0.02, "Nb": 0.0}, "lowest_empty_state_shares": {"O": 0.3, "Si": 0.01, "Hf": 0.01, "Mg": 0.0, "Nb": 0.68}, "threshold_shift_V": 0.476, "largest_force_left_eV_per_angstrom": 0.082, "dopants": {"Mg": {"effective_coordination_number": 4.08, "oxygen_bond_angstrom": 1.99, "share_of_its_oxygens_on_Si": 0.28, "share_of_its_oxygens_on_Hf": 0.48}, "Nb": {"effective_coordination_number": 4.31, "oxygen_bond_angstrom": 1.899, "share_of_its_oxygens_on_Si": 0.36, "share_of_its_oxygens_on_Hf": 0.32}}, "Si_O_Si_bridges": 42, "oxygens_on_one_Si": 12, "O_O_bonds": 0}, "structure_from_the_learned_potentials": {"cell_angstrom": [10.5, 10.5, 30.0], "elements": "O O O O Si O O Si O Si O Si O O O O O Si Si O O Si Si Si O Si O O O Si O O O Si Si O O O Si O Si O O Si O Si O O Si O O O O O Si O O O O O O Si O Si Si O O O Si O O Si O O Hf O O O O O Hf O Hf Hf O O O Hf Hf O Hf Hf O O Hf Hf O O O O O O O O O Hf O O Hf Hf O O O O O O O Hf O O O Hf Hf Hf O Hf Hf O O O Hf O O O Hf O O O Hf O Hf O Hf O Mg O Nb O O Nb Mg Nb Mg O O O O Nb Mg O Nb O O O O O Mg Mg O O O O Nb O O O O", "tags": "111010101100111010101010011111110101000001110000000000011001110011110001112212122212112122222111111122121221212212112121112111222212211221112122111111111111111111111111111111111", "positions_angstrom": [[2.965, 5.863, 11.619], [7.78, 8.301, 9.856], [0.369, 6.323, 12.258], [5.884, 2.443, 5.636], [0.508, 3.097, 13.627], [0.564, 1.267, 5.551], [7.204, 9.987, 11.913], [8.22, 1.629, 8.436], [8.866, 6.048, 9.401], [4.124, 5.313, 10.57], [4.979, 0.571, 7.402], [3.121, 4.092, 7.819], [7.614, 7.28, 12.331], [0.564, 1.59, 9.847], [7.414, 9.244, 17.355], [8.508, 2.124, 5.397], [8.071, 0.789, 15.472], [9.2, 8.319, 6.014], [1.645, 8.39, 9.149], [8.0, 7.351, 5.408], [5.412, 0.567, 10.164], [5.835, 0.018, 8.655], [7.116, 8.395, 11.287], [1.862, 1.843, 8.914], [3.276, 1.653, 5.768], [4.538, 7.851, 9.12], [8.237, 1.91, 10.018], [3.286, 4.839, 9.236], [9.176, 6.866, 14.327], [1.811, 6.996, 11.606], [5.469, 8.593, 11.22], [1.274, 7.064, 10.035], [7.012, 6.582, 7.685], [7.653, 7.31, 13.975], [3.934, 6.487, 6.306], [3.202, 8.691, 9.544], [9.583, 1.3, 7.633], [5.411, 6.386, 5.612], [4.66, 1.943, 6.586], [0.157, 7.94, 5.364], [6.974, 6.236, 6.083], [1.871, 0.594, 11.919], [2.941, 2.137, 10.175], [0.036, 6.111, 13.86], [1.915, 0.639, 7.822], [9.534, 1.0, 6.03], [1.792, 3.168, 7.951], [2.84, 7.321, 5.447], [8.152, 7.243, 8.645], [7.395, 0.229, 8.248], [2.162, 9.77, 5.561], [4.149, 7.168, 7.748], [7.429, 4.682, 5.765], [3.195, 5.057, 6.531], [1.643, 8.293, 5.944], [4.873, 10.473, 12.934], [4.984, 6.592, 10.028], [9.048, 9.944, 5.762], [7.467, 2.858, 7.678], [2.148, 8.311, 12.39], [5.051, 4.276, 11.302], [5.562, 10.198, 11.518], [4.41, 3.12, 7.675], [1.981, 0.748, 6.177], [2.551, 2.151, 11.797], [1.319, 3.176, 12.187], [5.63, 8.936, 8.653], [1.609, 2.718, 14.774], [7.337, 3.072, 6.07], [9.196, 7.953, 7.617], [1.437, 8.235, 7.541], [0.573, 0.296, 10.852], [7.147, 4.011, 16.765], [0.403, 8.735, 21.01], [2.179, 0.606, 24.208], [0.426, 7.005, 24.632], [7.186, 5.939, 20.106], [2.182, 9.853, 22.623], [7.349, 0.706, 20.504], [5.68, 9.86, 22.62], [9.178, 0.607, 24.206], [5.679, 7.333, 22.821], [9.05, 10.135, 20.563], [5.679, 0.61, 24.204], [0.06, 4.949, 16.808], [3.652, 2.365, 12.968], [5.679, 2.083, 22.814], [3.884, 7.453, 18.959], [7.43, 8.447, 23.104], [7.43, 4.564, 24.577], [5.678, 5.859, 24.209], [0.43, 3.192, 23.106], [3.93, 4.564, 24.58], [0.398, 3.443, 20.936], [7.642, 7.617, 18.874], [0.404, 2.257, 19.27], [3.772, 2.245, 16.896], [3.865, 3.432, 20.949], [10.354, 4.525, 14.018], [2.132, 3.312, 19.01], [0.429, 4.562, 24.577], [9.18, 7.328, 22.811], [1.983, 0.726, 18.576], [7.432, 7.007, 24.631], [7.513, 8.686, 20.894], [7.43, 3.197, 23.103], [2.179, 7.325, 22.818], [0.534, 5.959, 20.747], [3.928, 8.445, 23.108], [9.15, 4.898, 20.525], [7.429, 9.814, 24.579], [0.428, 9.812, 24.574], [7.5, 3.553, 21.015], [2.179, 2.075, 22.816], [5.286, 0.517, 18.652], [3.928, 8.705, 20.904], [3.927, 7.005, 24.636], [5.674, 4.63, 20.524], [9.18, 2.078, 22.816], [9.805, 2.05, 13.511], [0.903, 7.763, 17.196], [2.253, 4.781, 20.443], [3.928, 3.196, 23.105], [1.986, 9.638, 16.978], [4.883, 5.991, 17.61], [2.162, 10.125, 20.534], [2.178, 5.856, 24.209], [5.678, 4.611, 22.622], [3.928, 1.755, 24.632], [3.93, 9.814, 24.581], [3.967, 2.074, 19.034], [7.428, 1.757, 24.629], [9.176, 9.856, 22.621], [2.1, 6.109, 18.674], [5.62, 10.0, 20.436], [9.18, 4.605, 22.62], [0.429, 1.754, 24.635], [4.044, 5.907, 20.363], [0.467, 7.478, 19.369], [2.864, 4.761, 16.163], [9.179, 5.858, 24.203], [9.331, 6.3, 18.948], [0.43, 8.442, 23.103], [2.181, 4.604, 22.624], [9.685, 5.348, 10.863], [9.698, 0.349, 11.633], [6.083, 5.393, 16.309], [9.239, 3.592, 18.969], [8.926, 3.767, 11.711], [1.455, 6.005, 16.632], [5.38, 3.314, 12.868], [8.784, 10.478, 17.013], [5.427, 9.674, 17.219], [6.944, 1.862, 13.023], [0.336, 0.778, 20.612], [5.659, 3.212, 19.102], [1.261, 6.584, 14.796], [6.679, 0.167, 14.22], [7.478, 2.338, 19.369], [10.46, 10.076, 16.561], [3.39, 3.152, 15.379], [5.477, 0.202, 15.495], [7.312, 8.858, 14.382], [0.77, 9.542, 9.877], [2.444, 10.096, 15.225], [3.837, 0.77, 20.645], [8.749, 4.941, 17.487], [2.79, 9.836, 13.347], [9.083, 1.125, 18.528], [5.041, 3.945, 14.824], [5.711, 8.376, 19.064], [3.762, 8.617, 17.244], [8.611, 2.011, 11.933], [9.35, 8.884, 18.963], [6.563, 6.329, 14.639], [7.454, 6.51, 17.174], [2.152, 8.673, 19.162]]}, "structure_after_r2SCAN": {"cell_angstrom": [10.5, 10.5, 30.0], "elements": "O O O O Si O O Si O Si O Si O O O O O Si Si O O Si Si Si O Si O O O Si O O O Si Si O O O Si O Si O O Si O Si O O Si O O O O O Si O O O O O O Si O Si Si O O O Si O O Si O O Hf O O O O O Hf O Hf Hf O O O Hf Hf O Hf Hf O O Hf Hf O O O O O O O O O Hf O O Hf Hf O O O O O O O Hf O O O Hf Hf Hf O Hf Hf O O O Hf O O O Hf O O O Hf O Hf O Hf O Mg O Nb O O Nb Mg Nb Mg O O O O Nb Mg O Nb O O O O O Mg Mg O O O O Nb O O O O", "tags": "111010101100111010101010011111110101000001110000000000011001110011110001112212122212112122222111111122121221212212112121112111222212211221112122111111111111111111111111111111111", "positions_angstrom": [[2.933, 5.807, 11.607], [7.763, 8.313, 9.83], [0.294, 6.25, 12.122], [5.884, 2.443, 5.636], [0.408, 3.081, 13.574], [0.564, 1.267, 5.551], [7.151, 9.917, 11.894], [8.22, 1.629, 8.436], [8.856, 6.05, 9.4], [4.103, 5.293, 10.547], [4.979, 0.571, 7.402], [3.121, 4.092, 7.819], [7.512, 7.165, 12.226], [0.552, 1.582, 9.838], [7.386, 9.052, 17.039], [8.508, 2.124, 5.397], [8.09, 0.596, 15.267], [9.2, 8.319, 6.014], [1.655, 8.381, 9.132], [8.0, 7.351, 5.408], [5.405, 0.585, 10.145], [5.835, 0.018, 8.655], [7.056, 8.334, 11.236], [1.862, 1.843, 8.914], [3.276, 1.653, 5.768], [4.53, 7.851, 9.12], [8.231, 1.894, 10.012], [3.251, 4.84, 9.23], [9.101, 6.847, 14.207], [1.763, 6.924, 11.534], [5.413, 8.568, 11.157], [1.303, 7.02, 9.955], [7.012, 6.582, 7.685], [7.536, 7.169, 13.866], [3.934, 6.487, 6.306], [3.202, 8.709, 9.543], [9.583, 1.3, 7.633], [5.411, 6.386, 5.612], [4.66, 1.943, 6.586], [0.157, 7.94, 5.364], [6.974, 6.236, 6.083], [1.825, 0.582, 11.89], [2.928, 2.134, 10.18], [-0.06, 6.072, 13.718], [1.915, 0.639, 7.822], [9.534, 1.0, 6.03], [1.792, 3.168, 7.951], [2.84, 7.321, 5.447], [8.152, 7.243, 8.645], [7.395, 0.229, 8.248], [2.162, 9.77, 5.561], [4.149, 7.168, 7.748], [7.429, 4.682, 5.765], [3.195, 5.057, 6.531], [1.643, 8.293, 5.944], [4.77, 10.462, 12.824], [4.965, 6.572, 10.019], [9.048, 9.944, 5.762], [7.467, 2.858, 7.678], [2.063, 8.252, 12.309], [5.03, 4.234, 11.243], [5.516, 10.167, 11.457], [4.41, 3.12, 7.675], [1.981, 0.748, 6.177], [2.472, 2.138, 11.769], [1.236, 3.157, 12.142], [5.62, 8.939, 8.645], [1.506, 2.733, 14.722], [7.337, 3.072, 6.07], [9.196, 7.953, 7.617], [1.437, 8.235, 7.541], [0.533, 0.268, 10.815], [7.22, 3.783, 16.531], [0.366, 8.581, 20.621], [2.163, 0.452, 23.814], [0.41, 6.85, 24.238], [7.2, 5.774, 19.77], [2.166, 9.698, 22.229], [7.333, 0.543, 20.056], [5.664, 9.706, 22.226], [9.162, 0.453, 23.812], [5.663, 7.178, 22.427], [9.044, 9.98, 20.169], [5.663, 0.455, 23.81], [0.208, 4.741, 16.566], [3.571, 2.387, 12.959], [5.663, 1.928, 22.42], [3.894, 7.261, 18.702], [7.414, 8.292, 22.71], [7.414, 4.41, 24.183], [5.663, 5.705, 23.814], [0.415, 3.038, 22.712], [3.914, 4.409, 24.186], [0.387, 3.276, 20.562], [7.636, 7.435, 18.479], [0.399, 2.101, 18.901], [3.722, 2.125, 16.605], [3.86, 3.256, 20.556], [10.195, 4.495, 13.908], [2.122, 3.134, 18.654], [0.413, 4.408, 24.183], [9.164, 7.174, 22.417], [1.967, 0.539, 18.232], [7.416, 6.852, 24.236], [7.526, 8.532, 20.506], [7.414, 3.042, 22.709], [2.163, 7.171, 22.423], [0.52, 5.787, 20.382], [3.912, 8.29, 22.713], [9.122, 4.739, 20.144], [7.414, 9.66, 24.184], [0.412, 9.657, 24.18], [7.481, 3.387, 20.617], [2.163, 1.921, 22.422], [5.163, 0.268, 18.282], [3.933, 8.534, 20.54], [3.911, 6.851, 24.242], [5.657, 4.481, 20.093], [9.164, 1.924, 22.422], [9.748, 1.99, 13.484], [0.905, 7.573, 16.911], [2.238, 4.605, 20.086], [3.913, 3.041, 22.711], [1.999, 9.453, 16.701], [5.022, 5.65, 17.581], [2.145, 9.982, 20.169], [2.163, 5.701, 23.815], [5.663, 4.456, 22.228], [3.912, 1.601, 24.238], [3.914, 9.659, 24.187], [3.95, 1.897, 18.703], [7.412, 1.602, 24.235], [9.161, 9.701, 22.226], [2.144, 5.937, 18.371], [5.616, 9.833, 20.05], [9.164, 4.451, 22.225], [0.413, 1.599, 24.241], [4.006, 5.747, 20.125], [0.47, 7.305, 19.009], [3.043, 4.739, 15.801], [9.163, 5.704, 23.809], [9.33, 6.147, 18.592], [0.414, 8.287, 22.709], [2.165, 4.45, 22.23], [9.605, 5.234, 10.817], [9.658, 0.305, 11.597], [6.054, 5.081, 16.099], [9.246, 3.428, 18.592], [8.814, 3.725, 11.723], [1.561, 5.844, 16.345], [5.416, 3.229, 12.752], [8.852, 10.206, 16.742], [5.379, 9.394, 16.884], [6.882, 1.771, 12.934], [0.328, 0.627, 20.258], [5.652, 2.986, 18.736], [1.235, 6.5, 14.56], [6.64, 0.059, 14.1], [7.494, 2.207, 18.944], [10.5, 9.829, 16.169], [3.384, 3.014, 15.086], [5.427, 0.157, 15.349], [7.102, 8.687, 14.284], [0.748, 9.511, 9.858], [2.557, 10.084, 15.044], [3.818, 0.603, 20.324], [8.836, 4.794, 17.087], [2.799, 9.767, 13.182], [9.14, 0.932, 18.18], [5.141, 3.748, 14.684], [5.705, 8.186, 18.714], [3.728, 8.262, 16.875], [8.565, 1.958, 11.911], [9.361, 8.743, 18.542], [6.498, 6.092, 14.449], [7.474, 6.302, 16.828], [2.17, 8.507, 18.834]]}, "run_times": ["melt and quench of 2 cells with the learned potential PET-MAD, 64 runs (177 atoms): 2,523 to 6,088 s each on 4 vCPUs (AMD EPYC, Intel Xeon).", "r²SCAN relaxation, 128 runs (177 atoms): 108 to 919 s each on 16 vCPUs (AMD EPYC, Intel Xeon).", "HSE06 single point, 4 runs (177 atoms): 481 to 632 s each on 16 vCPUs (AMD EPYC)."]}